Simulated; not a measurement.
{"formula": "Ba5Mg4Ag", "space_group": "P4/mmm", "property": "orbital make-up of the electronic states", "method": {"name": "r²SCAN, with Löwdin's projections of the states", "program": "our DFT code", "known_error": "In our tests on 61 crystals, our DFT code and VASP agreed within 0.05 eV on a centre and 1 point on a share nine times in ten, but another choice of orbitals often changes a share by 10 to 60% of itself, and typically moves a centre by 0.1 eV, or by 0.3 for an early metal's d and 0.7 for a metal's p."}, "notes": ["Our DFT code projects the states on free atoms' orbitals, made orthogonal by Löwdin's method, and our own script averages over energy, so counts and shares are approximate.", "A shell's centre is the mean energy of the middle 80% of its filled states, over all its element's atoms, and its marks are the means around their 10% and 90% points. Its count includes its share of the bonds, so a formally empty shell has one too.", "Energies are from the Fermi level, and states are counted down to −12 eV, or −17 for Ba 5p. A shell may have gaps between its marks, so its centre is a mean and needn't be a level. Weight in a distant band can pull a mark far out, and the centre too.", "Densities of states are of both spins, and are converged to about 5%, except beside narrow peaks and in dips. Those at the Fermi level are averaged over about 0.1 eV, so beside a steep edge they take in its tail.", "The rest of the states lies in shells that aren't named, such as most elements' outer s, or in no orbital, as between the atoms. Most metals' empty p shells aren't projected on, so their neighbours' counts and shares take in part of that weight.", "The empty d shell of Ba is projected on for the shares, and not for the counts.", "The d shell of Ba is wide enough to take in part of the neighbours' states, so its weight at the Fermi level can be too high.", "These states are calculated without spin–orbit coupling, which would split Ba 5p."], "structure": {"cell": {"a": 4.284, "c": 21.941}, "sites": [["Ba", "1a", 0, 0, 0], ["Ba", "2g", 0, 0, 0.2046], ["Ba", "2g", 0, 0, 0.4107], ["Mg", "2h", 0.5, 0.5, 0.1033], ["Mg", "2h", 0.5, 0.5, 0.3061], ["Ag", "1d", 0.5, 0.5, 0.5]], "relaxed_in": "r²SCAN", "starting_structure": "a calculated one from the Alexandria database"}, "values": {"filled_shells": {"Ba 5p": {"electrons_per_atom": 6.0, "centre_eV": -14.26, "lower_mark_eV": -14.5, "upper_mark_eV": -14.1}, "Ag 4d": {"electrons_per_atom": 9.9, "centre_eV": -4.66, "lower_mark_eV": -4.8, "upper_mark_eV": -4.5}}, "states_at_the_fermi_level_per_eV_per_atom": 0.9, "mean_states_per_eV_per_atom_in_ranges_from_the_fermi_level": {"−1.5 to 0 eV": 0.6, "−0.3 to 0 eV": 0.97, "0 to 0.3 eV": 0.84, "0 to 1.5 eV": 0.79}, "shares_at_the_fermi_level_percent": {"Ba 5d": 66, "the rest": 34}, "states_at_the_fermi_level_per_eV_per_atom_of_its_element": {"Ba 5d": 1.18, "Ag 4d": 0.032}}, "ground_state": {"method": "r²SCAN", "program": "our DFT code", "energy_above_hull_meV_per_atom": 32, "magnetic_order": "none"}, "notes_on_the_results": {"notes": ["Within 1.5 eV of the Fermi level the density of states, per eV and atom and averaged over about 0.1 eV, is highest (1.12) at −0.40 eV. It stays above half of that from −0.78 to +1.08 eV. Within 1.5 eV of the Fermi level it is lowest (0.13) at the lower end of that range."]}, "run_times": {"this_property": ["Our DFT code, r²SCAN single point with density of states, 2 runs (10 atoms, 192 k-points, 675-point k-mesh for the density of states): 19 s each on 16 vCPUs (AMD EPYC).", "Of these, the runs added for the analysis of the shells (methods run: r²SCAN) used 5.1 vCPU-minutes.", "Of these, the runs added for the analysis of the Fermi level (methods run: r²SCAN) used 5.1 vCPU-minutes.", "A calculation may also rest on runs that weren't added for it."]}}